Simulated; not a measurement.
{"formula": "K3DyV2O8", "space_group": "P-3m1", "property": "Bader charges", "method": {"name": "r²SCAN, with Bader's analysis of the density", "program": "our DFT code", "known_error": "In our tests on ten compounds of lanthanides with 4f in the core, our DFT code's charge on the lanthanide was 0.03 to 0.08 e higher than VASP's, and no other element's differed by more."}, "notes": ["Sites are numbered by element in the order of the structure's list, and are given only where an element's atoms differ by 0.05 e or more.", "A Bader charge is not an oxidation state: in a salt it's usually smaller, and in an alloy it also counts how the atoms share the space.", "Our own script averages the atoms' charges, and gives any maximum of the density on a bond between two like atoms of a non-metal or metalloid to those atoms.", "The remaining notes are on the crystal's structure and ground state.", "Dy is calculated as trivalent, with its 4f electrons held in the core, so their moment and levels are left out. Its PAW file is pslibrary's, regenerated with an added f projector that was set by agreement with VASP.", "The gap in r²SCAN is usually too narrow, but the 4f levels that are left out, above all Pr's and Tb's, can really lie inside a wide gap, and make the real one narrower still."], "values": {"mean_charges_e": {"K": 0.87, "Dy": 2.24, "V": 2.24, "O": -1.17}, "charges_of_unlike_sites_e": {"O1": -1.02, "O2": -1.21}, "mean_basin_volumes_Å3": {"K": 19.5, "Dy": 13.4, "V": 7.5, "O": 17.6}}, "structure": {"cell": {"a": 5.918, "c": 7.52}, "sites": [["K", "1a", 0, 0, 0], ["K", "2d", "1/3", "2/3", 0.3182], ["Dy", "1b", 0, 0, 0.5], ["V", "2d", "1/3", "2/3", 0.7609], ["O", "2d", "1/3", "2/3", 0.9796], ["O", "6i", 0.1751, 0.8249, 0.679]], "relaxed_in": "r²SCAN", "starting_structure": "a calculated one from the Open Quantum Materials Database"}, "ground_state": {"method": "r²SCAN", "program": "our DFT code", "energy_above_hull_meV_per_atom": 6, "magnetic_order_without_4f_moments": "none"}, "notes_on_the_results": {"notes": ["The remaining notes are on the crystal's structure and ground state.", "The crystal lies 6 meV per atom above another structure of this formula, one built by analogy with a form of K₃NdV₂O₈, in space group P2_1/m."]}, "run_times": {"this_property": ["Our DFT code, r²SCAN single point with Bader charges (14 atoms, 240 k-points): 16 s on 4 vCPUs (AMD EPYC)."]}}